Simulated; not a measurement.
{"molecule": "Co(OMe)", "what": "How methoxocobalt ionises, takes up an electron and breaks into ions, in the gas", "formula": "CH3CoO", "ligands": {"OMe": "methoxo"}, "about": "Each species is calculated as one molecule in vacuum, in its lowest form found. Molecules are chosen to fill series, and some have never been made.", "series": ["The ions of M(OMe), in the gas", "The ions of CoX, in the gas", "Ions by the loss of OMe from M(OMe), in the gas", "Ions by the loss of X from CoX, in the gas"], "method": {"program": "PySCF 2.15.1, with density fitting. Our own code converges most of its orbitals, by direct minimisation, moves the atoms, and does some of its sums in a faster order.", "structures": "Relaxed in ωB97X-D3(BJ) and def2-TZVP (def2-SVP on C and H past 12 atoms), with core potentials beyond Kr, and with diffuse s and p functions for an anion. Differences of its forces gave the harmonic vibrations. Hirshfeld's charges and spins rest on spherical, spin-restricted Hartree–Fock atoms in their ground configurations, with fractional fillings.", "search": "A neutral's shapes, conformers and spins were searched with the learned potential OrbMol-v2, and then with DFT. Each ion was relaxed in its likely spins, first in def2-SVP, from the neutral's structure, from forms that the potential proposed and, with up to 8 atoms, from stretched and bent ones. It's the lowest form that any start reached, even if its bonds changed. Other isomers weren't searched for, and may lie lower.", "energies": "Differences of single points on those structures, with all electrons and scalar relativity (X2C), in x2c-TZVPPall with diffuse s, p and d functions (on H, x2c-TZVPall with a diffuse s). Each electronic state is the lowest found in ωB97X-D3(BJ), and the other methods start from it. Open shells are unrestricted, and so is a singlet where that was found to lower it. The main method is ωB97M-V, whose VV10 term is added after convergence, and B2GP-PLYP is a double hybrid. Each species has the spin that is lowest in ωB97M-V, unless all three other functionals put another lower. PBE0, and r²SCAN more so, tend to spread a hole or an extra electron too widely, which makes such ions too stable. An anion counts only if it holds its electron, in ωB97M-V and at its own structure, since the energy of one that doesn't depends on the basis.", "CCSD(T)": "On BHandHLYP's determinant of the same state, in x2c-QZVPPall with diffuse s to f functions (on H, x2c-TZVPPall with diffuse s and p). The empty orbitals are cut to the natural ones with fillings over about 10⁻⁴, and MP2 adds the rest. The valence is correlated, with the outer core of groups 1 to 12 and the filled d shell of groups 13 and 14. It isn't extrapolated to a complete basis.", "shared_terms": "Every method's value includes the same spin–orbit shift, from two-component X2C with Boettger's screening, in a split-valence basis, with 30% exact and 70% non-collinear Slater exchange, whose spin part is scaled where a transition metal's spin would otherwise change. In tests that scaling itself lowered a state by up to 0.14 eV (2% of an ionisation energy), and which states had it isn't recorded. The shift can also miss much of a degenerate level's lowering, which matters most in small radicals of heavy metals. Adiabatic values and thresholds are for 0 K, with the same unscaled zero-point energies. Vertical ones have none. An affinity is positive where the anion lies below the neutral.", "neutrals_whose_search_was_refined_in_PBE0-D3(BJ)_in_dft": ["OCH3"]}, "checks_against_measurements": ["On 24 measured vertical ionisation energies of transition metals' compounds (d⁰ and d¹⁰ halides and oxides, metallocenes and two carbonyls), ωB97M-V is off by a mean of 0.22 eV (2.3%), which passes the limit of 5% that was set beforehand, as do its trends. It had no case like this one, so this counts as unchecked.", "On 23 measured adiabatic ionisation energies of transition metals' compounds (small oxides, carbonyls, Cp compounds and three monofluorides), ωB97M-V is off by a mean of 0.22 eV (2.9%), which passes the limit of 5% that was set beforehand, as do its trends. It had no case like this one, so this counts as unchecked.", "On 36 measured adiabatic electron affinities of transition metals' compounds (mostly oxides and carbonyls, with only two halides), ωB97M-V is off by a mean of 0.20 eV (9.8%), which passes the limit of 12% that was set beforehand, as do its trends. It had no case like this one, so this counts as unchecked.", "On 14 measured vertical detachment energies (two thirds of them of metal halides' closed-shell anions), ωB97M-V is off by a mean of 0.13 eV (2.7%), but that is too few to judge. It gave no value for 1 more. Its mean signed error is -2.0%, and its largest is 0.22 eV. Its differences between related molecules are 17% off, and 5 of the 5 that are clearly not zero have the right sign. The other methods' mean errors are PBE0-D3(BJ) 11.1% on 14, r²SCAN-D4 15.0% on 14, B2GP-PLYP-D3(BJ) 5.4% on 14, CCSD(T) 1.2% on 14.", "On 16 measured thresholds of dissociative ionisation (of halomethanes, three hydrides and three carbonyls), ωB97M-V is off by a mean of 0.25 eV (2.1%), which passes the limit of 3% that was set beforehand, as do its trends. It had no case like this one, so this counts as unchecked.", "Vertical affinities and the other thresholds have no check of their own."], "check_of_the_search": "120 of these molecules, of up to 25 atoms, were drawn at random and calculated again from other starts, with twice the search. Of 63 main-group ones, 59 kept their ionisation energies and adiabatic affinity within 0.05 eV (about 0.5% of an ionisation energy), and in 1 a value changed by over 0.2 eV or only one search found the ion. Of 57 with a transition metal, 54 kept their ionisation energies and adiabatic affinity within 0.05 eV (about 0.5% of an ionisation energy), and in none a value changed by over 0.2 eV or only one search found the ion.", "check_in_a_second_code": "Psi4 1.11 repeated ωB97M-V's single points for 56 small molecules drawn at random, from its own first guess and with no search for the electronic state. Of 99 adiabatic ionisation energies and affinities, 88 agree within 0.02 eV (about 0.2% of an ionisation energy, or 1% of an affinity), and 9 differ by over 0.1 eV. In 8 of those Psi4's total energies are the higher, as they would be if it stopped in a higher state. The median difference is 0.3 meV. ", "doubts": ["Some of these results are doubtful; see the notes after them."], "ionisation": {"vertical_ionisation_energy": {"eV": {"ωB97M-V": 7.79, "PBE0-D3(BJ)": 7.63, "r²SCAN-D4": 7.66, "B2GP-PLYP-D3(BJ)": 7.62, "CCSD(T)": 7.72}, "agreement": "They agree on its sign, and span 0.17 eV (2% of ωB97M-V's).", "of_which_eV": {"spin–orbit": 0.08}}, "adiabatic_ionisation_energy": {"eV": {"ωB97M-V": 7.67, "PBE0-D3(BJ)": 7.55, "r²SCAN-D4": 7.57, "B2GP-PLYP-D3(BJ)": 7.49, "CCSD(T)": 7.58}, "agreement": "They agree on its sign, and span 0.18 eV (2% of ωB97M-V's).", "of_which_eV": {"zero-point": 0.01, "spin–orbit": 0.08}}, "the_ion's_relaxation_from_the_neutral's_structure_in_ωB97M-V_eV": -0.12, "the_orbital_that_is_emptied_in_ωB97M-V": {"percent_on": {"Co 3d": 91, "O 2p": 7}, "rms_radius_Å": 0.9, "without_that_electron_it_is_a": "quartet"}}, "attachment": {"vertical_electron_affinity": {"eV": {"ωB97M-V": 1.04, "PBE0-D3(BJ)": 1.11, "r²SCAN-D4": 1.16, "B2GP-PLYP-D3(BJ)": 1.18, "CCSD(T)": 1.25}, "agreement": "They agree on its sign, and span 0.21 eV (20% of ωB97M-V's).", "of_which_eV": {"spin–orbit": -0.08}}, "adiabatic_electron_affinity": {"eV": {"ωB97M-V": 1.15, "PBE0-D3(BJ)": 1.21, "r²SCAN-D4": 1.22, "B2GP-PLYP-D3(BJ)": 1.29, "CCSD(T)": 1.3}, "agreement": "They agree on its sign, and span 0.15 eV (13% of ωB97M-V's).", "of_which_eV": {"zero-point": 0.03, "spin–orbit": -0.07}}, "anion's_vertical_detachment_energy": {"eV": {"ωB97M-V": 1.25, "PBE0-D3(BJ)": 1.31, "r²SCAN-D4": 1.35, "B2GP-PLYP-D3(BJ)": 1.4, "CCSD(T)": 1.47}, "agreement": "They agree on its sign, and span 0.22 eV (18% of ωB97M-V's).", "of_which_eV": {"spin–orbit": -0.08}}, "the_ion's_relaxation_from_the_neutral's_structure_in_ωB97M-V_eV": -0.08, "the_extra_electron's_orbital_in_the_relaxed_anion_in_ωB97M-V": {"percent_on": {"Co 4s": 70, "O 2p": 7, "beyond the free atoms' filled and partly filled shells": 18}, "rms_radius_Å": 2.1, "without_that_electron_it_is_a": "triplet"}}, "breaking": {"a_threshold_is": "The least energy that an electron has to bring, for two parts at rest in their lowest forms. An ion can appear later than that, since no barrier or rate of breaking is calculated, and attachment happens only at the molecule's resonances, which aren't calculated either. A negative threshold means that the step gives out energy. To break a bond into neutrals or an ion pair, an electron usually has to excite the molecule first, which can take several eV more than the energy given. Only the breaks that are listed were calculated, and another, such as one within a ligand or the loss of H2 or HX, may need less.", "breaks": [{"parts": [{"species": "Co", "name": "cobalt atom", "spins": {"Co": "quartet", "Co⁺": "triplet", "Co⁻": "triplet"}, "in_ωB97M-V_eV": {"adiabatic ionisation energy": 7.25, "adiabatic electron affinity": 1.0}}, {"species": "OCH3", "name": "methoxy radical", "spins": {"OCH3": "doublet", "OCH3⁺": "singlet", "OCH3⁻": "singlet"}, "in_ωB97M-V_eV": {"adiabatic ionisation energy, to OCH3⁺ (rearranged)": 7.17, "adiabatic electron affinity": 1.46}, "notes": ["OCH3⁺ has 1 stretched or broken C–H bond (1.89 Å) and 1 new O–H contact at a bonding distance (0.98 Å).", "In the search's def2-SVP, the lowest form with the neutral's bonds is a triplet 3.5 eV higher, which may not be a minimum."]}], "thresholds": [{"bond dissociation energy at 0 K": "Co(OMe) → Co + OCH3", "eV": {"ωB97M-V": 3.09, "PBE0-D3(BJ)": 2.79, "r²SCAN-D4": 2.91, "B2GP-PLYP-D3(BJ)": 2.58, "CCSD(T)": 3.22}, "agreement": "They agree on its sign, and span 0.64 eV (21% of ωB97M-V's).", "of_which_eV": {"zero-point": -0.11, "spin–orbit": 0.08}}, {"dissociative ionisation": "e⁻ + Co(OMe) → Co⁺ + OCH3 + 2 e⁻", "eV": {"ωB97M-V": 10.34, "PBE0-D3(BJ)": 10.41, "r²SCAN-D4": 10.89, "B2GP-PLYP-D3(BJ)": 10.0, "CCSD(T)": 10.62}, "agreement": "They agree on its sign, and span 0.89 eV (9% of ωB97M-V's).", "of_which_eV": {"zero-point": -0.11, "spin–orbit": 0.02}, "dissociation_energy_of_Co(OMe)⁺_into_these_in_ωB97M-V_eV": 2.67}, {"dissociative ionisation": "e⁻ + Co(OMe) → Co + OCH3⁺ (rearranged) + 2 e⁻", "eV": {"ωB97M-V": 10.27, "PBE0-D3(BJ)": 10.15, "r²SCAN-D4": 10.35, "B2GP-PLYP-D3(BJ)": 9.75, "CCSD(T)": 10.36}, "agreement": "They agree on its sign, and span 0.61 eV (6% of ωB97M-V's).", "of_which_eV": {"zero-point": 0.0, "spin–orbit": 0.08}, "dissociation_energy_of_Co(OMe)⁺_into_these_in_ωB97M-V_eV": 2.59}, {"dissociative attachment": "e⁻ + Co(OMe) → Co⁻ + OCH3", "eV": {"ωB97M-V": 2.09, "PBE0-D3(BJ)": 1.92, "r²SCAN-D4": 2.0, "B2GP-PLYP-D3(BJ)": 1.71, "CCSD(T)": 2.16}, "agreement": "They agree on its sign, and span 0.45 eV (22% of ωB97M-V's).", "of_which_eV": {"zero-point": -0.11, "spin–orbit": 0.08}, "dissociation_energy_of_Co(OMe)⁻_into_these_in_ωB97M-V_eV": 3.24}, {"dissociative attachment": "e⁻ + Co(OMe) → Co + OCH3⁻", "eV": {"ωB97M-V": 1.63, "PBE0-D3(BJ)": 1.41, "r²SCAN-D4": 1.52, "B2GP-PLYP-D3(BJ)": 1.08, "CCSD(T)": 1.68}, "agreement": "They agree on its sign, and span 0.60 eV (37% of ωB97M-V's).", "of_which_eV": {"zero-point": -0.14, "spin–orbit": 0.08}, "dissociation_energy_of_Co(OMe)⁻_into_these_in_ωB97M-V_eV": 2.78}, {"ion pair": "e⁻ + Co(OMe) → Co⁺ + OCH3⁻ + e⁻", "eV": {"ωB97M-V": 8.88, "PBE0-D3(BJ)": 9.03, "r²SCAN-D4": 9.5, "B2GP-PLYP-D3(BJ)": 8.5, "CCSD(T)": 9.08}, "agreement": "They agree on its sign, and span 1.00 eV (11% of ωB97M-V's).", "of_which_eV": {"zero-point": -0.14, "spin–orbit": 0.02}}]}], "notes": ["In ωB97M-V the lowest dissociative ionisation here is e⁻ + Co(OMe) → Co + OCH3⁺ (rearranged) + 2 e⁻, at 10.27 eV. It's the lowest in the other methods too.", "Of the thresholds given, the lowest whose ion keeps its own bonds is e⁻ + Co(OMe) → Co⁺ + OCH3 + 2 e⁻, at 10.34 eV.", "In ωB97M-V the lowest dissociative attachment here is e⁻ + Co(OMe) → Co + OCH3⁻, at 1.63 eV. It's the lowest in the other methods too."]}, "structures": [{"species": "Co(OMe)", "spin": "triplet", "⟨S²⟩_in_ωB97M-V": 2.33, "spins_relaxed": ["singlet", "triplet", "quintet"], "electronic_energies_of_other_low_spins_over_this_one_eV": {"quintet": {"ωB97M-V": 0.31, "PBE0-D3(BJ)": 0.07, "r²SCAN-D4": 0.13, "B2GP-PLYP-D3(BJ)": -0.05}}, "starts_relaxed": {"by the learned potential": 58, "by DFT": 16}, "in_ωB97X-D3(BJ)": {"parts": [{"part": "Co", "count": 1, "Hirshfeld_charge_e": 0.3, "Hirshfeld_spin": 1.89}, {"part": "OMe", "count": 1, "distances_Å": {"Co–O": 1.772}, "Hirshfeld_charge_e": -0.3, "Hirshfeld_spin": 0.11}], "zero_point_energy_eV": 1.11, "harmonic_wavenumbers_cm⁻¹": "99 183 578 1124 1162 1192 1482 1501 1506 2988 3038 3053", "atoms_Å": "Co 0.000 0.000 0.000; C 0.408 1.314 -2.474; O 0.899 0.495 -1.444; H 0.125 2.315 -2.118; H 1.195 1.442 -3.229; H -0.467 0.879 -2.978"}}, {"species": "Co(OMe)⁺", "spin": "quartet", "⟨S²⟩_in_ωB97M-V": 3.76, "spins_relaxed": ["doublet", "quartet", "sextet"], "starts_relaxed": {"by the learned potential": 32, "by DFT": 7}, "in_ωB97X-D3(BJ)": {"parts": [{"part": "Co", "count": 1, "Hirshfeld_charge_e": 0.96, "Hirshfeld_spin": 2.54}, {"part": "OMe", "count": 1, "distances_Å": {"Co–O": 1.704}, "Hirshfeld_charge_e": 0.04, "Hirshfeld_spin": 0.46}], "zero_point_energy_eV": 1.115, "harmonic_wavenumbers_cm⁻¹": "93 163 622 1079 1116 1150 1463 1466 1490 3053 3144 3150", "atoms_Å": "Co 0.000 0.000 0.000; C 0.358 1.620 -2.380; O 0.685 1.117 -1.090; H 0.224 2.701 -2.293; H 1.203 1.417 -3.042; H -0.550 1.158 -2.776"}}, {"species": "Co(OMe)⁻", "spin": "quartet", "⟨S²⟩_in_ωB97M-V": 3.77, "spins_relaxed": ["doublet", "quartet"], "electronic_energies_of_other_low_spins_over_this_one_eV": {"doublet": {"ωB97M-V": 0.61, "PBE0-D3(BJ)": 0.6, "r²SCAN-D4": 0.48, "B2GP-PLYP-D3(BJ)": 0.28, "note": "This is a mixture of spins (⟨S²⟩ is 1.71 in ωB97M-V), so the pure doublet's gap may differ much."}}, "starts_relaxed": {"by the learned potential": 18, "by DFT": 5}, "in_ωB97X-D3(BJ)": {"parts": [{"part": "Co", "count": 1, "Hirshfeld_charge_e": -0.49, "Hirshfeld_spin": 2.89}, {"part": "OMe", "count": 1, "distances_Å": {"Co–O": 1.876}, "Hirshfeld_charge_e": -0.51, "Hirshfeld_spin": 0.11}], "zero_point_energy_eV": 1.078, "harmonic_wavenumbers_cm⁻¹": "69 166 445 1135 1168 1192 1470 1490 1498 2903 2925 2925", "atoms_Å": "Co 0.000 0.000 0.000; C 0.460 1.341 -2.530; O 0.952 0.524 -1.529; H 0.169 2.348 -2.172; H 1.222 1.499 -3.318; H -0.431 0.926 -3.038"}}], "notes_on_the_results": {"doubts": ["The methods disagree on the spin of Co(OMe): the quintet is lower in B2GP-PLYP-D3(BJ), by up to 0.05 eV. The relaxed Co(OMe) is taken as the triplet in every method.", "In ωB97M-V, Co(OMe) is a mixture of spins (⟨S²⟩ is 2.33, against 2.00 for a pure triplet), and no energy is corrected for that.", "The lowest state of Co(OMe)⁺ at the neutral's structure differs from the neutral's by more than one electron's orbital, so a spectrum's first strong band may be another's.", "In ωB97M-V, Co(OMe) at the anion's structure is a mixture of spins (⟨S²⟩ is 2.33, against 2.00 for a pure triplet), and no energy is corrected for that."]}, "run_times": ["search over shapes, conformers and spins, with the learned potential OrbMol-v2 (6 atoms): 31 s on 4 vCPUs (AMD EPYC).", "ωB97X-D3(BJ) relaxations of a neutral species, with its vibrations, and its single points in four functionals and with spin–orbit coupling, and its ions at that structure, its Hartree–Fock orbitals and its dipole in small fields, in PySCF, 3 runs (1 to 6 atoms): 64 to 1,032 s each on 4 vCPUs (AMD EPYC).", "CCSD(T) in a quadruple-zeta basis, in PySCF, 6 runs (6 atoms): 276 to 457 s each on 8 vCPUs (AMD EPYC).", "search over the ions' shapes, conformers and spins, with the learned potential OrbMol-v2, 2 runs (5 to 6 atoms): 34 to 36 s each on 4 vCPUs (AMD EPYC).", "ωB97X-D3(BJ) relaxations of a cation, with its vibrations, and its single points in four functionals and with spin–orbit coupling, in PySCF, 3 runs (1 to 6 atoms): 26 to 646 s each on 4 vCPUs (AMD EPYC).", "ωB97X-D3(BJ) relaxations of an anion, with its vibrations, and its single points in four functionals and with spin–orbit coupling, in PySCF, 3 runs (1 to 6 atoms): 38 to 728 s each on 4 vCPUs (AMD EPYC).", "CCSD(T) in a quadruple-zeta basis, in PySCF, 6 runs (1 to 5 atoms): 11 to 30 s each on 4 vCPUs (AMD EPYC)."]}